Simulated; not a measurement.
{"formula": "CsAgRu2O8", "space_group": "R-3", "property": "magnetic ground state among collinear orders", "method": {"name": "r²SCAN", "program": "dft", "known_error": "On oxides and halides that come out as metals without a U in our tests, it told rightly whether a magnet has a net moment or is an antiferromagnet in 25 of 44, and gave moments to 32 of 38 that have no magnetic order. Its competing phases and elements may have used any of our builds. Put on one zero, their energies agreed within 0.13 meV per atom in nine of ten, but about one magnetic run in fifty ended in another state."}, "notes": ["The moments are spins alone, and a site's is that within a sphere whose radius is about 0.4 of its atom's shortest bond. That holds only a third to three quarters of a 4d or 5d ion's spin.", "A label such as O1 counts that element's sites, in the structure's order.", "The polarisation is averaged over about 0.1 eV.", "Without a U, r²SCAN can turn an insulating oxide or halide with moments into a metal.", "r²SCAN can give a metal moments that are too large, or that the real one lacks, and can choose the wrong order."], "caution": "Some of these results are doubtful; see the notes after them.", "structure": {"cell": {"a": 5.435, "c": 24.863}, "sites": [["Cs", "3a", 0, 0, 0], ["Ag", "3b", 0, 0, 0.5], ["Ru", "6c", 0, 0, 0.2409], ["O", "6c", 0, 0, 0.3104], ["O", "18f", -0.0009, 0.3028, 0.2187]], "relaxed_in": "r²SCAN", "starting_structure": "a calculated one from the Alexandria database"}, "values": {"magnetic_order": "ferromagnetic", "kind_of_order_is_decided_in_this_method": false, "net_moment_μB_per_formula_unit": 2.0, "magnetisation_T": 0.11, "site_moments_μB": {"Ag": -0.08, "Ru": 0.42, "O1": 0.1, "O2": 0.08}, "spin_polarisation_at_fermi_level_percent": 100, "whole_band_gap_of_the_insulating_spin_eV": 1.68, "list_of_orders": [{"order": "parallel spins", "energy_meV_per_magnetic_atom": 0}, {"order": "spins opposed in none of the Ru–Ru pairs at 4.84 Å and all at 5.57 Å", "energy_meV_per_magnetic_atom": 3.8}, {"order": "spins opposed in 1/6 of the Ru–Ru pairs at 4.84 Å and 1/6 at 5.57 Å", "energy_meV_per_magnetic_atom": 17.4}, {"order": "spins opposed in 1/3 of the Ru–Ru pairs at 4.84 Å and 1/3 at 5.57 Å", "energy_meV_per_magnetic_atom": 34}, {"order": "spins opposed in all of the Ru–Ru pairs at 4.84 Å and none at 5.57 Å", "energy_meV_per_magnetic_atom": 58}]}, "ground_state": {"method": "r²SCAN", "program": "dft", "energy_above_hull_meV_per_atom": 32}, "notes_on_the_results": {"notes": ["By their coarse meshes of k-points, the list's energies can be several meV off.", "The magnetic order is undecided, since the lowest states are too close to rank with confidence. One of them has opposed spins and no net moment, and the values are for another.", "This is the lowest state found from 17 collinear starts. The list's distances and energies, per Ru, are from rougher runs with fewer k-points, on the structure relaxed from parallel spins. The list leaves out further states, from +35 up.", "The Ru ions lie on a symmetry axis and, by a rough count from the net moment, may have their d level partly filled. Uniform strains that split it led to no clearly lower state, but no run started from a Jahn–Teller distortion that alternates from ion to ion. So r²SCAN could have missed a gap that needs such a distortion, or an order of the orbitals or charges.", "It is a half-metal, with its gap in the minority spin.", "The ground state leaves out spin–orbit coupling, which is strong on Ru, and can change or remove the moments, and with them the order and any gap."]}}